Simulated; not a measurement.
{"formula": "Ba2ZnBi2", "space_group": "Ibam", "property": "doping limits", "method": {"name": "r²SCAN+rVV10 supercells of the charged native defects, at one k-point, corrected for their size, and set against HSE06's band edges", "program": "VASP 6.6.1, with our DFT code for the band edges and the permittivity, and pydefect 0.10.1 for the correction", "known_error": "Where two crystals' limits differed by 0.75 eV or more, the one with the lower value had reached the higher measured carrier density in 26 of 26 p-type pairs, mostly against three oxides, and 36 of 47 n-type ones, and in wide gaps the limits can be too hopeful by 0.7 eV or more."}, "notes": ["The limits are from vacancies of Ba, Zn and Bi; interstitial Ba, Zn and Bi; the antisites Bi on Ba, Bi on Zn, Ba on Bi and Zn on Bi. Net charges are in brackets, with any spin. With its electrons paired, each is taken at its usual charges, or, if it has none, at growing charges of both signs, up to one that is too great for it, and beyond 4 only as far as its ions' full charges lead. Unpaired electrons are tried where one of those states has a level for them. A listed state needn't be the defect's stable one anywhere in the gap, and at a high charge may include carriers that the host traps beside it. The supercell has 50 atoms, and its images lie 13.4 Å apart. There, at one mean-value k-point, away from Γ, VASP relaxed 81 defect structures with PBEsol, and then, with r²SCAN+rVV10, each defect's best at each charge that it held. A relaxation stops, often at its first step in the second functional, once it is predicted to gain under 4 meV more in the first or 8 meV in the second, and that gain is counted. One that runs out of steps may have up to 50 meV left. The size correction (after Kumagai and Oba) uses a static permittivity of 17 to 26 by axis.", "A limit is the Fermi level at which the first of these native defects costs nothing, and says nothing of whether a dopant dissolves or is shallow.", "The remaining notes are on the crystal's structure and ground state.", "Without spin–orbit coupling, the gap in r²SCAN+rVV10 of a compound of Pb, Bi or Po can be far wider than the real one, as it is in PbTe and Bi₂Te₃.", "With spin–orbit coupling a gap in r²SCAN+rVV10 is usually too narrow, so it needn't be nearer the real one than the gap without."], "structure": {"cell": {"a": 7.299, "b": 14.372, "c": 7.096}, "sites": [["Ba", "8j", 0.207, 0.3647, 0], ["Zn", "4a", 0, 0, 0.25], ["Bi", "8j", 0.2088, 0.1129, 0]], "relaxed_in": "r²SCAN+rVV10", "starting_structure": "a measured one from the Crystallography Open Database"}, "values": {"host_band_gap_eV": 0.55, "p_type_limit_above_valence_band_eV": -0.48, "n_type_limit_below_conduction_band_eV": 0.1, "growth_for_these_limits": "the best for each doping"}, "ground_state": {"method": "r²SCAN+rVV10", "program": "our DFT code", "energy_above_hull_meV_per_atom": 0, "magnetic_order": "none"}, "notes_on_the_results": {"notes": ["Aligned by the mean electrostatic potential, HSE06's valence-band top lies 0.12 eV below r²SCAN+rVV10's, and its conduction-band bottom 0.16 eV above r²SCAN+rVV10's, whose gap is 0.27 eV with the supercell's settings. Spin–orbit coupling is left out, and may narrow that gap by up to about 1 eV. The chemical potentials are bounded by the crystal's competing phases, calculated in our DFT code with r²SCAN+rVV10 at 0 K. Any lower form of its own formula is ignored.", "p-type limit: −0.48 eV, counted from the valence-band top into the gap, and so inside the band. Only with the Fermi level there would interstitial Zn (2+) cost nothing. This is in the growth that favours p-type doping most, with chemical potentials, counted from the elements at 0 K, of −1.87 eV for Ba, −0.27 eV for Zn and −0.34 eV for Bi, in equilibrium with solid Ba₁₁Bi₁₀ (structure by analogy) and solid Ba₂Bi₃ from the Materials Project. The limit depends on how stable solid Ba₁₁Bi₁₀ really is, for which only a predicted structure was used.", "In that growth, with the Fermi level at the valence-band top, the formation energies, in the order in which the donors would pin it, are 0.96 eV for interstitial Zn (2+), 2.23 eV for interstitial Bi (3+), 2.62 eV for the Bi vacancy (3+), 1.88 eV for interstitial Bi (2+, spin 1/2), 3.03 eV for Zn on Bi (3+), 2.17 eV for the Bi vacancy (2+, spin 1/2), 1.12 eV for interstitial Zn (+, spin 1/2), 2.48 eV for Zn on Bi (2+, spin 1/2), 1.28 eV for Bi on Zn (+), 2.68 eV for interstitial Ba (2+), 4.48 eV for Ba on Bi (3+), 1.64 eV for Bi on Ba (+), 1.77 eV for interstitial Bi (+), 1.85 eV for the Bi vacancy (+), 4.22 eV for Ba on Bi (2+, spin 1/2), 2.19 eV for Zn on Bi (+), 3.24 eV for interstitial Ba (+, spin 1/2) and 4.79 eV for Ba on Bi (+, spin 1). Where a defect costs more at a greater charge, by these energies it never takes that charge with the Fermi level in the gap. Interstitial Zn (2+) has 4 Bi at 2.95 to 2.98 Å and 4 Ba at 3.30 Å.", "n-type limit: 0.10 eV, counted from the conduction-band bottom into the gap. With the Fermi level there, the Zn vacancy (2−) costs nothing. By HSE06's edges that is too near the edge to tell whether n-type doping is hindered. This is in the growth that favours n-type doping most, with chemical potentials, counted from the elements at 0 K, of −2.17 eV for Ba, −0.07 eV for Zn and −0.14 eV for Bi, in equilibrium with solid Ba₂Bi₃ from the Materials Project and solid BaZn₁₃ from the Materials Project.", "In that growth, with the Fermi level at the conduction-band bottom, the formation energies, in the order in which the acceptors would pin it, are −0.19 eV for the Zn vacancy (2−), 0.39 eV for Bi on Ba (3−), 0.59 eV for Bi on Ba (2−, spin 1/2), 0.63 eV for the Ba vacancy (2−), 0.78 eV for Bi on Ba (−), 2.50 eV for Zn on Bi (2−, spin 1/2), 1.42 eV for interstitial Bi (−), 3.32 eV for the Bi vacancy (2−, spin 1/2), 2.30 eV for Zn on Bi (−), 2.82 eV for the Bi vacancy (−) and 6.11 eV for Ba on Bi (−). Where a defect costs more at a greater charge, by these energies it never takes that charge with the Fermi level in the gap. Around the Zn vacancy (2−), its 4 nearest Bi (at first 2.85 Å away) move about 0.2 Å outwards, and its 4 nearest Ba (at first 3.39 Å away) move about 0.25 Å inwards.", "Bi on Ba (3+), Bi on Ba (2+), Bi on Zn (3+), Bi on Zn (2+), Ba on Bi (5+), Ba on Bi (4+), Zn on Bi (5+) and Zn on Bi (4+) are left out, since each doesn't hold that charge here, and takes electrons from the valence band or from distant atoms. The Bi vacancy (3−), interstitial Bi (3−), interstitial Bi (2−), Bi on Ba (5−), Bi on Ba (4−), Ba on Bi (3−), Ba on Bi (2−) and Zn on Bi (3−) are left out, since each doesn't hold that charge here, and gives electrons to the conduction band or to distant atoms. Whether a defect holds a charge was tested only in PBEsol or r²SCAN, so a state that is left out might be held with the Fermi level between r²SCAN's band edge and HSE06's. Both limits lie beyond r²SCAN's own band edges, so such a state could pin the Fermi level sooner. A hole or an electron in a wide orbital that is made of a band's own states is taken to move with that band's edge from r²SCAN to HSE06. The formation energies above include that change, which is 0.24 eV for the Bi vacancy (3+), 0.12 eV for the Bi vacancy (2+, spin 1/2), 0.24 eV for interstitial Bi (3+), 0.12 eV for interstitial Bi (2+, spin 1/2), 0.16 eV for interstitial Ba (+, spin 1/2), 0.16 eV for Ba on Bi (+, spin 1), 0.48 eV for Zn on Bi (3+), 0.24 eV for Zn on Bi (2+, spin 1/2), 0.16 eV for the Bi vacancy (2−, spin 1/2), 0.12 eV for Bi on Ba (2−, spin 1/2) and 0.32 eV for Ba on Bi (−).", "The remaining notes are on the crystal's structure and ground state.", "Spin–orbit coupling takes the ground state's density of states at the Fermi level from 0.00 to 0.07 per eV per atom."]}, "run_times": {"this_property": ["Our DFT code, r²SCAN single point, 2 runs (10 atoms): 9 s (32 k-points) and 12 s (120 k-points) on 4 vCPUs (AMD EPYC).", "Our DFT code, r²SCAN single point with band energies (10 atoms, 72 k-points, bands at 80 k-points): 10 s on 16 vCPUs (AMD EPYC).", "Our DFT code, r²SCAN single point with band energies (10 atoms, 72 k-points, bands at 22 k-points): 17 s on 4 vCPUs (AMD EPYC).", "Our DFT code, HSE06 single point with band energies (10 atoms, 48 k-points, bands at 2 k-points): 96 s on 16 vCPUs (Intel Xeon).", "Our DFT code, r²SCAN single point with band energies (10 atoms, 48 k-points, bands at 4 k-points): 13 s on 4 vCPUs (Intel Xeon Platinum 8488C).", "Our DFT code, r²SCAN DFPT Γ-point phonons, permittivity and Born charges with their ground state (10 atoms, 120 k-points, 7×7×7 k-mesh for the density and further k-points of its own for the field's response): 11 s on one H100 GPU.", "pydefect, finite-size charge corrections, 113 runs: 2 to 5 s each on 4 vCPUs, summing to 6.0 min.", "Its runs, timed or not, include those on the perfect crystal, and any on an element, but not those behind its hull of competing phases."]}}